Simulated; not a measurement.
{"formula": "Ag2GaBS4", "space_group": "I-4", "property": "infrared spectrum", "method": {"name": "r²SCAN, from the harmonic vibrations at Γ and the Born charges", "program": "dft", "known_error": "In our tests of r²SCAN on 200 measured infrared and Raman lines of 41 crystals, half of the frequencies were within 1.6% and nine in ten within 7%, soft ones worst, but no intensity was compared with a measurement."}, "notes": ["By symmetry, the optical modes are 3A, seen in Raman spectra alone; and 6B + 6E, seen in both Raman and infrared spectra.", "Only a few kinds of bond are examined in naming a mode's motion, so it may also stretch others.", "The lines are at their harmonic, transverse frequencies. Stability away from Γ wasn't calculated. Intensities are areas, averaged over directions and for a mole of the formula as it's written. A relative one has the largest as 100, and is null where symmetry forbids the line. Brackets give the direction of the field that is absorbed. Only the main shares of the kinetic energy are given.", "The remaining notes are on the crystal's structure and ground state.", "r²SCAN puts Cu's and Ag's filled d levels too high, so such a compound's gap is typically 0.6 to 1.1 eV too narrow, and can close."], "values": {"infrared_active_lines": 12, "strongest_line_cm-1": 603, "its_intensity_km_per_mol": 1255, "total_intensity_km_per_mol": 2761, "highest_polar_longitudinal_frequency_cm-1": 629, "lines": [{"frequency_cm-1": 34, "symmetry": "E (⊥ c)", "relative_intensity": 0, "raman_active": true, "kinetic_energy": "Ag 81%"}, {"frequency_cm-1": 60, "symmetry": "B (∥ c)", "relative_intensity": 0, "raman_active": true, "kinetic_energy": "Ag 96%"}, {"frequency_cm-1": 81, "symmetry": "B (∥ c)", "relative_intensity": 0, "raman_active": true, "kinetic_energy": "Ag 45%, Ga 36%, S 17%"}, {"frequency_cm-1": 114, "symmetry": "E (⊥ c)", "relative_intensity": 2, "raman_active": true, "kinetic_energy": "Ag 48%, Ga 32%, S 19%"}, {"frequency_cm-1": 194, "symmetry": "E (⊥ c)", "relative_intensity": 20, "raman_active": true, "kinetic_energy": "S 66%, Ga 17%"}, {"frequency_cm-1": 212, "symmetry": "B (∥ c)", "relative_intensity": 18, "raman_active": true, "kinetic_energy": "S 60%, Ga 33%"}, {"frequency_cm-1": 254, "symmetry": "E (⊥ c)", "relative_intensity": 13, "raman_active": true, "kinetic_energy": "S 71%, Ga 17%"}, {"frequency_cm-1": 263, "symmetry": "A", "relative_intensity": null, "raman_active": true, "kinetic_energy": "S 100%", "motion": "bends BS₄ groups"}, {"frequency_cm-1": 303, "symmetry": "A", "relative_intensity": null, "raman_active": true, "kinetic_energy": "S 100%", "motion": "turns BS₄ groups"}, {"frequency_cm-1": 316, "symmetry": "B (∥ c)", "relative_intensity": 0, "raman_active": true, "kinetic_energy": "S 91%", "motion": "bends BS₄ groups"}, {"frequency_cm-1": 370, "symmetry": "B (∥ c)", "relative_intensity": 6, "raman_active": true, "kinetic_energy": "S 85%", "motion": "bends BS₄ groups"}, {"frequency_cm-1": 373, "symmetry": "E (⊥ c)", "relative_intensity": 19, "raman_active": true, "kinetic_energy": "S 85%", "motion": "bends BS₄ groups"}, {"frequency_cm-1": 407, "symmetry": "A", "relative_intensity": null, "raman_active": true, "kinetic_energy": "S 100%", "motion": "stretches B–S symmetrically"}, {"frequency_cm-1": 574, "symmetry": "B (∥ c)", "relative_intensity": 41, "raman_active": true, "kinetic_energy": "B 87%", "motion": "stretches B–S antisymmetrically"}, {"frequency_cm-1": 603, "symmetry": "E (⊥ c)", "relative_intensity": 100, "raman_active": true, "kinetic_energy": "B 86%", "motion": "stretches B–S antisymmetrically"}]}, "structure": {"cell": {"a": 5.611, "c": 9.543}, "sites": [["Ag", "2a", 0, 0, 0], ["Ag", "2c", 0, 0.5, 0.25], ["Ga", "2b", 0, 0, 0.5], ["B", "2d", 0, 0.5, 0.75], ["S", "8g", 0.1853, 0.2802, 0.637]], "relaxed_in": "r²SCAN", "starting_structure": "a calculated one from the Alexandria database"}, "ground_state": {"method": "r²SCAN", "program": "dft", "energy_above_hull_meV_per_atom": 20, "magnetic_order": "none"}, "notes_on_the_results": {"notes": ["The Born charges, as means over directions and each element's atoms, are 1.05 for Ag, 2.83 for Ga, 2.02 for B and −1.74 for S. A line's dipole needn't follow from the mean Born charges, since their principal values run from −2.59 to −1.13 for S."]}, "run_times": {"this_property": ["r²SCAN DFPT Γ-point phonons, permittivity and Born charges with their ground state (8 atoms, 5×5×5 k-mesh, further k-points of its own for the field's response): 21 s on 16 vCPUs (AMD EPYC)."]}}